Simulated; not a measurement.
{"subject": "Diffusion of one Pt adatom on graphene", "series": ["Adatoms on graphene, in which the adatom changes", "Pt adatoms on free-standing monolayers, in which the monolayer changes"], "substrate": "The cell has C₅₀ and one adatom, in 12.27 × 12.27 Å at 60°, and is 15.5 Å high. The sheet is free-standing, with no atom held, and its unstrained r²SCAN+rVV10 lattice constant is 2.455 Å. The clean slab was relaxed in each semilocal method, also from one random shake, which found nothing lower by over 0.02 eV.", "method": {"r²SCAN+rVV10": "Plane-wave PAW in the DFT code, with a cutoff of 570 eV (the middle of a smooth one), 4 × 4 k-points centred on Γ, Gaussian smearing of 0.05 eV extrapolated to zero, and a dipole correction. Spin is collinear, with a free moment. Each site and saddle is converged to 0.03 eV/Å on DFT's own forces, and each saddle's DFT curvature along its path is negative or nearly zero, unless a doubt says otherwise. Forces had an SCF tolerance of 1e-6 eV an atom, which is looser than the default. Each energy had the default, and the program's search for lower electronic states.", "rev-vdW-DF2": "Converged in the same way at its own lattice constant (+0.4%), with a cutoff of 420 eV. Its points began at r²SCAN+rVV10's, and it had no search of its own for other sites or paths.", "PBEsol": "Converged in the same way at its own lattice constant (+0.2%), with a cutoff of 420 eV. Its points began at r²SCAN+rVV10's, and it had no search of its own for other sites or paths.", "search": "The learned potential PET-MAD-S v1.6.0 and then PET-OMAD-S v1.0.0, corrected to this case's 8 r²SCAN+rVV10 points, proposed the structures. From 4 unlike places it found 1 site and traced 1 path between sites. Exchange with the surface's atoms isn't covered. Every energy here is DFT's, but which sites a saddle joins, and the stability of each point in other directions, rest on that corrected potential.", "left_out": "The energies have no zero-point or thermal part, and no spin–orbit coupling. The cell is neutral, and the surface has no defects but those named."}, "known_errors": ["Against 87 measured barriers on flat faces, mostly of metals, r²SCAN+rVV10's median error is 26% (0.08 eV), more often too high than too low, which misses our mark of 20%. Between cases that share an adatom or a substrate and differ by over 0.1 eV, it has the right order in 169 of 186 pairs, with a mean error of 47% of the mean difference. The measurements have errors too, and those of different laboratories sometimes differ severalfold. Only 9 of them aren't on metals (Ge(001), Si(001), TiO2(110), graphene), and there the median error is 31% (0.09 eV), or 26% in PBEsol.", "Against 26 measured adsorption energies of metal atoms, nearly all on metals, r²SCAN+rVV10's median error is 26% (0.53 eV; always guessing the measured median gives 15%), and it binds too strongly in 21. That misses our mark of 10%.", "A harder search from other starts, begun on another potential, was made for 10 random cases of this sort. It changed 1 of 8 barriers by over 0.03 eV (+0.03 eV), and 1 more had a value in only one of the searches. Rearranged structures are only met by chance, and it met one over 0.1 eV below the usual search's lowest in none of those cases. In one its lowest site was 0.4 eV (15%) higher.", "In 5 random cases on sheets, a wider cell changed barriers by a mean of 0.01 eV (2% of their mean size) and at most 0.02 eV, and adsorption energies by a mean of 0.03 eV (1% of their mean size) and at most 0.08 eV. In 1 case the larger cell gave no barrier."], "meanings": "An adsorption energy is from the clean slab and the free atom, and is negative where the atom binds. A barrier for hopping is the highest saddle on the lowest route that was found from the adatom's lowest site to a copy of it, less that site's energy. A structure counts as rearranged, and not as a site, if an atom of the slab has left its place, or if the adatom lies over 2 Å below where it would touch the slab from above (by covalent radii).", "energies_eV": {"barrier for hopping, in the easiest direction": {"r²SCAN+rVV10": 0.176, "rev-vdW-DF2": 0.154, "PBEsol": 0.159}, "adsorption energy": {"r²SCAN+rVV10": -1.741, "rev-vdW-DF2": -1.869, "PBEsol": -2.115}}, "agreement_between_methods": ["The barrier for hopping spans 0.022 eV among these 3 methods, or 13% of their mean size.", "The adsorption energy spans 0.374 eV among these 3 methods, or 20% of their mean size.", "They agree on the sign of each energy that more than one of them gives."], "rates_per_second": {"about": "At 25, 100, 250 and 400 °C, for crossing one copy of that saddle from the site that its barrier counts from, by transition-state theory with no tunnelling or recrossing. Every method takes r²SCAN+rVV10's prefactors, which treat the adatom alone, on a held slab, as a quantum harmonic oscillator. The prefactors haven't been checked against measurements, and an error of 0.1 eV in a barrier changes a rate 49-fold at 25 °C and 5.6-fold at 400 °C.", "hopping, in the easiest direction": {"prefactor": "2.0e12, 2.0e12, 2.0e12, 2.0e12 (from vibrations of 1.5, 1.6 and 4.9 THz at the site, and 1.3 and 4.7 THz across the saddle)", "note": "The barrier is under 3 kT from 400 °C in rev-vdW-DF2 and PBEsol. The motion is then no longer by separate hops, and the rate is only a scale.", "r²SCAN+rVV10": "2.2e9, 8.5e9, 4.1e10, 9.7e10", "rev-vdW-DF2": "5.1e9, 1.7e10, 6.7e10, 1.4e11", "PBEsol": "4.2e9, 1.4e10, 6.0e10, 1.3e11", "fastest_over_slowest": "2.4, 2, 1.6, 1.5"}}, "routes_in_r²SCAN+rVV10": {"barrier for hopping, in the easiest direction": "Routes of this height span the whole plane. On the corrected potential one of them has 2 moves, of 1.2 and 1.2 Å, and advances by (1.2, 2.1) Å."}, "sites_and_saddles_in_r²SCAN+rVV10": {"lowest site": {"place": "a bond's middle", "nearest_neighbours_A": "2 C at 2.07", "height_over_the_clean_slab's_outermost_atom_A": 2.22, "most_displaced_atom_of_the_slab": "C, by 0.28 Å", "adatom's_Bader_charge_e": 0.02, "adatom's_Hirshfeld_moment_muB": 0.0, "change_in_the_work_function_eV": -0.13, "atoms_around_the_adatom_A": "Pt 0.00 0.00 0.00; C -0.63 0.36 -1.94; C 0.63 -0.37 -1.94; C -1.86 -0.36 -2.11; C -0.62 1.80 -2.11; C 0.62 -1.80 -2.11; C 1.87 0.36 -2.11; C -1.85 -1.77 -2.19; C -0.61 -2.49 -2.19; C 0.61 2.49 -2.19; C 1.85 1.77 -2.19; C -3.07 0.35 -2.18; C -1.84 2.49 -2.18; C 1.84 -2.49 -2.18; C 3.08 -0.35 -2.18; C -3.07 1.77 -2.19; C 3.07 -1.77 -2.19"}, "saddle of the hop": {"energy_over_the_lowest_site_eV": 0.176, "place": "0.3 Å from the site above C", "nearest_neighbours_A": "1 C at 2.02, 2 C at 2.39", "height_over_the_clean_slab's_outermost_atom_A": 2.17, "most_displaced_atom_of_the_slab": "C, by 0.19 Å", "adatom's_Bader_charge_e": 0.03, "adatom's_Hirshfeld_moment_muB": 0.0, "change_in_the_work_function_eV": -0.15, "adatom's_rough_share_of_the_motion_along_the_path": 0.73, "atoms_around_the_adatom_A": "Pt 0.00 0.00 0.00; C 0.00 0.35 -1.99; C 1.24 -0.38 -2.00; C -1.24 -0.38 -2.00; C 0.00 1.79 -2.11; C 1.23 -1.80 -2.12; C -1.23 -1.80 -2.12; C 2.47 0.34 -2.09; C -2.47 0.34 -2.09; C 0.00 -2.50 -2.18; C 1.23 2.47 -2.17; C -1.23 2.47 -2.17; C 2.46 1.76 -2.15; C -2.46 1.76 -2.15; C 2.46 -2.50 -2.17; C -2.46 -2.50 -2.17"}}, "clean_surface": {"work_function_eV": {"r²SCAN+rVV10": 4.27, "rev-vdW-DF2": 4.4, "PBEsol": 4.31}}, "free_atom": {"moment_muB": {"r²SCAN+rVV10": 2.0, "rev-vdW-DF2": 2.0, "PBEsol": 2.0}, "has_fractional_occupations_in": ["rev-vdW-DF2", "PBEsol"]}, "run_times": ["r²SCAN+rVV10 scan of a sheet's lattice constant in the DFT code (2 atoms): 6 s on 8 vCPUs (AMD EPYC).", "r²SCAN+rVV10 relaxation of a clean slab (50 atoms): 67 s on 16 vCPUs (AMD EPYC).", "search for sites and paths on the learned potential PET-MAD-S v1.6.0 (51 atoms): 46 s on 8 vCPUs (AMD EPYC).", "r²SCAN+rVV10 single points that steer the search in the DFT code, 2 runs (51 atoms): 68 to 125 s each on 16 vCPUs (AMD EPYC).", "search for sites and paths on the learned potential PET-OMAD-S v1.0.0, corrected to the DFT points so far, 5 runs (51 atoms): 32 to 65 s each on 8 vCPUs (AMD EPYC).", "r²SCAN+rVV10 points that settle a minimum, and its search for lower states, in the DFT code (51 atoms): 154 s on 16 vCPUs (AMD EPYC).", "r²SCAN+rVV10 points that settle a saddle, and its search for lower states, in the DFT code (51 atoms): 200 s on 16 vCPUs (AMD EPYC).", "r²SCAN+rVV10 single point of a clean slab, with the search for lower states, in the DFT code (50 atoms): 67 s on 16 vCPUs (AMD EPYC).", "r²SCAN+rVV10 states of a free atom in the DFT code (1 atoms): 323 s on 8 vCPUs (AMD EPYC).", "r²SCAN+rVV10 single points for the adatom's vibrations in the DFT code, 2 runs (51 atoms): 83 to 88 s each on 16 vCPUs (AMD EPYC).", "rev-vdW-DF2 scan of a sheet's lattice constant in the DFT code (2 atoms): 8 s on 8 vCPUs (AMD EPYC).", "rev-vdW-DF2 relaxation of a clean slab, 2 runs (50 atoms): 6 to 47 s each on 16 vCPUs (AMD EPYC).", "rev-vdW-DF2 single point of a clean slab, with the search for lower states, in the DFT code (50 atoms): 43 s on 16 vCPUs (AMD EPYC).", "rev-vdW-DF2 states of a free atom in the DFT code (1 atoms): 41 s on 8 vCPUs (AMD EPYC).", "rev-vdW-DF2 points that settle a minimum, and its search for lower states, in the DFT code (51 atoms): 71 s on 16 vCPUs (AMD EPYC).", "rev-vdW-DF2 points that settle a saddle, and its search for lower states, in the DFT code (51 atoms): 109 s on 16 vCPUs (AMD EPYC).", "PBEsol scan of a sheet's lattice constant in the DFT code (2 atoms): 5 s on 8 vCPUs (AMD EPYC).", "PBEsol relaxation of a clean slab, 2 runs (50 atoms): 5 to 38 s each on 16 vCPUs (AMD EPYC).", "PBEsol single point of a clean slab, with the search for lower states, in the DFT code (50 atoms): 46 s on 16 vCPUs (AMD EPYC).", "PBEsol states of a free atom in the DFT code (1 atoms): 16 s on 8 vCPUs (AMD EPYC).", "PBEsol points that settle a minimum, and its search for lower states, in the DFT code (51 atoms): 59 s on 16 vCPUs (AMD EPYC).", "PBEsol points that settle a saddle, and its search for lower states, in the DFT code (51 atoms): 84 s on 16 vCPUs (AMD EPYC)."]}